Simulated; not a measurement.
{"formula": "Bi2AsTe", "space_group": "R-3m", "property": "surface energy and work function", "of": {"face": "(1 0 -1 1)", "termination": "half a plane of As, with Bi at 1.00 Å beneath it as cut"}, "method": {"name": "r²SCAN+rVV10 on a slab", "program": "dft"}, "notes": ["The cut leaves half of one plane on each side, and a face that ends in a whole plane can have very different values.", "The cut breaks 9.7 Bi–As (2.99 Å) and 6.4 Bi–Te (3.22 Å) bonds per nm², for the two new faces together.", "The slab is bare and stoichiometric. A learned potential (PET-OMat) chose its cut and starting positions, from which r²SCAN+rVV10 relaxed it.", "The values leave out spin–orbit coupling."], "caution": "Some of these results are doubtful; see the notes after them.", "values": {"surface_energy_J_per_m2": null, "work_function_eV": null}, "structure": {"cell": {"a": 4.495, "c": 20.328}, "sites": [["Bi", "6c", 0, 0, 0.2602], ["As", "3a", 0, 0, 0], ["Te", "3b", 0, 0, 0.5]], "relaxed_in": "r²SCAN+rVV10", "starting_structure": "a calculated one from the Alexandria database", "slab": {"atoms": 32, "thickness_A": 15.3, "surface_cell": {"a": 4.5, "b": 13.8, "gamma": 90.0}}}, "ground_state": {"method": "r²SCAN+rVV10", "program": "dft", "energy_above_hull_meV_per_atom": 95, "magnetic_order": "none"}, "notes_on_the_results": {"notes": ["More than 3.5 Å below the face, neighbouring atoms move 0.6 Å against each other as the slab relaxes, so it may no longer be a piece of this crystal. So its figures are unreliable, and none is given as a value.", "The remaining notes are on the crystal's structure and ground state.", "Spin–orbit coupling takes the ground state's density of states at the Fermi level from 0.54 to 0.41 per eV per atom."], "on_the_method": {"known_error": "None applies, since it gives no value."}}, "run_times": {"this_property": ["The learned potential PET-OMat, first guess at the structure, which DFT may not use (4 atoms): 8 s on 4 vCPUs (AMD EPYC).", "The learned potential PET-OMat, screening and relaxations of candidate slabs, 4 runs (at most 112 atoms): from 26 s (1 face) to 2.2 min (13 faces) on 16 vCPUs, summing to 3.9 min.", "r²SCAN+rVV10 relaxation in a fixed cell, 4 runs (cell with vacuum): from 11 s (8 atoms, 81 k-points, 5 steps) to 54 s (32 atoms, 27 k-points, 9 steps) on 16 vCPUs (AMD EPYC), summing to 2.1 min.", "r²SCAN+rVV10 single point, 4 runs: from 20 s (8 atoms, 910 k-points) to 55 s (32 atoms, 52 k-points, cell with vacuum) on 16 vCPUs (AMD EPYC), summing to 2.1 min.", "r²SCAN+rVV10 single point, 4 runs: from 12 s (8 atoms, 169 k-points, cell with vacuum) to 1.8 min (4 atoms, 1,911 k-points) on 4 vCPUs, summing to 3.4 min.", "Together these used 2.4 vCPU-hours.", "These runs were for 4 cuts of its faces together."]}}